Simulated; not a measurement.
{"formula": "La3Zn3Sn2", "space_group": "Cmcm", "property": "electric field gradients and quadrupole couplings", "method": {"name": "r²SCAN", "program": "dft", "known_error": "In our tests on 74 crystals, 83 quadrupole couplings of various elements lay typically 10% from the measured ones, and within 25% four times in five, though small ones can be far off."}, "notes": ["The gradients are for atoms at rest. Vzz is the tensor's principal value of largest size. A coupling is the size of eQVzz/h, for the isotope's tabulated quadrupole moment Q (Stone, IAEA, INDC(NDS)-0833, 2021). A site's number counts its element's sites in the structure's order.", "Spin–orbit coupling is left out, which can move the gradients at and beside Sn. In our tests it moved some heavy elements' by next to nothing, and Bi's in Bi₂Se₃ by over half."], "caution": "Some of these results are doubtful; see the notes after them.", "structure": {"cell": {"a": 4.468, "b": 11.946, "c": 16.401}, "sites": [["La", "4c", 0, 0.0654, 0.25], ["La", "8f", 0, 0.3594, 0.0941], ["Zn", "4c", 0, 0.7981, 0.25], ["Zn", "8f", 0, 0.0675, 0.0531], ["Sn", "8f", 0, 0.3452, 0.6145]], "relaxed_in": "r²SCAN", "starting_structure": "a guess, made by putting other elements into a known structure and scaling its cell"}, "values": {"sites": {"La1": {"Vzz_1e21_V_per_m2": 4.24, "asymmetry": 0.99, "isotope": "139La", "quadrupole_coupling_size_MHz": 21.1, "highest_NQR_line_MHz": 4.04}, "La2": {"Vzz_1e21_V_per_m2": 5.16, "asymmetry": 0.55, "Vzz_axis": "at 84° to its shortest bond (to Sn)", "isotope": "139La", "quadrupole_coupling_size_MHz": 25.7, "highest_NQR_line_MHz": 5.33}, "Zn1": {"Vzz_1e21_V_per_m2": 2.59, "asymmetry": 0.58, "isotope": "67Zn", "quadrupole_coupling_size_MHz": 7.63, "highest_NQR_line_MHz": 2.17}, "Zn2": {"Vzz_1e21_V_per_m2": -2.98, "asymmetry": 0.59, "isotope": "67Zn", "quadrupole_coupling_size_MHz": 8.78, "highest_NQR_line_MHz": 2.49}, "Sn": {"Vzz_1e21_V_per_m2": -7.4, "asymmetry": 0.82}}}, "ground_state": {"method": "r²SCAN", "program": "dft", "energy_above_hull_meV_per_atom": 82, "magnetic_order": "none"}, "notes_on_the_results": {"notes": ["At Zn1, Zn2 and Sn, a coarser mesh of k-points may change the gradient by up to a quarter, or by 0.04 × 10²¹ V/m² where it is small.", "Where the asymmetry is near 1, Vzz's sign and axis say little."]}, "run_times": {"this_property": ["r²SCAN single point with electric field gradients, 2 runs (16 atoms): 18 s (216 k-points) and 32 s (480 k-points) on 16 vCPUs (AMD EPYC)."]}}